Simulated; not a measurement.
{"material": "amorphous Si₁₂Te₈₈", "nominal_atomic_percent": {"Si": 12.0, "Te": 88.0}, "how_its_cells_were_made": "A learned potential (a NEP) cooled 6 melts of about 100 atoms (starting temperature 1200 K) at 0.7 K/ps, under 0.3 GPa, and another, PET-MAD, annealed them. VASP, in r²SCAN+rVV10 without spin, then relaxed each glass's atoms and volume at 0 K. The melts were cooled under a load, which was chosen to bring six trial glasses near their measured densities. So fast a quench leaves more disorder than a real glass has, and the composition may really crystallise or unmix.", "cell": "Number 5 of 6. One cell's values scatter about the glass's.", "atoms_in_the_cell": {"Si": 12, "Te": 88}, "structure": {"method": "A learned potential's quench, last relaxed in r²SCAN+rVV10 by our DFT code.", "cubic_cell_side_angstrom": 15.409, "positions_angstrom": {"Si": [[1.53, 8.65, 8.95], [1.93, 13.15, 1.16], [14.89, 11.09, 0.6], [4.69, 10.61, 14.67], [1.38, 4.36, 4.9], [7.6, 9.19, 9.75], [10.18, 7.77, 5.04], [9.55, 11.79, 9.8], [7.65, 2.6, 12.1], [4.26, 1.27, 12.95], [1.96, 8.21, 15.28], [9.98, 3.17, 9.84]], "Te": [[3.09, 14.71, 11.92], [11.12, 5.35, 9.22], [0.73, 11.59, 2.73], [4.38, 2.0, 5.46], [7.91, 7.31, 8.08], [0.62, 4.67, 1.03], [0.57, 0.46, 11.6], [12.26, 4.22, 15.36], [10.81, 1.44, 6.19], [12.45, 11.37, 1.13], [14.79, 2.83, 5.24], [12.77, 1.46, 0.05], [6.28, 4.88, 0.26], [2.08, 6.84, 10.66], [7.02, 14.71, 2.0], [13.76, 7.55, 11.46], [5.79, 8.65, 11.42], [6.26, 11.62, 12.9], [13.0, 13.74, 2.5], [5.25, 11.15, 3.7], [3.96, 3.34, 11.46], [4.38, 12.7, 0.72], [7.46, 3.3, 9.66], [8.5, 9.08, 14.32], [3.66, 1.87, 15.32], [0.56, 6.56, 3.88], [10.04, 0.63, 0.37], [1.69, 1.02, 7.6], [13.4, 3.32, 2.69], [3.91, 11.58, 9.72], [13.6, 4.13, 9.01], [9.22, 12.49, 5.25], [7.97, 11.97, 15.07], [6.24, 2.05, 1.29], [2.12, 4.83, 7.32], [5.76, 8.57, 0.41], [13.33, 10.08, 10.32], [14.9, 13.74, 5.75], [14.96, 10.44, 6.38], [6.35, 4.68, 12.9], [3.51, 8.52, 7.35], [11.49, 12.76, 8.49], [3.23, 3.56, 3.39], [9.85, 9.53, 10.87], [12.09, 7.58, 13.69], [1.39, 2.61, 9.91], [13.54, 12.01, 12.27], [10.21, 8.96, 7.25], [11.04, 1.09, 8.9], [12.28, 8.32, 3.73], [7.67, 14.88, 7.94], [14.88, 7.91, 7.66], [3.85, 13.03, 7.33], [2.41, 10.52, 5.75], [1.24, 10.98, 9.98], [9.37, 4.54, 0.13], [13.39, 2.61, 11.31], [9.47, 10.86, 2.95], [9.12, 2.77, 2.33], [2.02, 0.03, 2.29], [15.14, 4.45, 12.56], [10.03, 5.28, 5.58], [14.88, 8.59, 0.21], [4.71, 6.55, 9.83], [6.65, 0.41, 12.77], [6.46, 13.59, 4.51], [10.18, 2.6, 12.32], [7.82, 4.78, 4.03], [4.99, 0.07, 8.32], [7.3, 11.5, 8.69], [4.8, 4.25, 6.98], [6.4, 9.42, 5.55], [2.11, 14.35, 4.86], [0.37, 2.58, 14.54], [0.47, 12.89, 14.5], [8.13, 8.36, 3.51], [2.24, 5.86, 14.4], [11.02, 12.33, 13.45], [9.73, 13.72, 11.42], [9.55, 6.55, 12.95], [15.25, 14.5, 8.45], [8.04, 1.5, 6.02], [11.89, 11.36, 6.1], [10.26, 14.31, 2.65], [3.28, 8.46, 1.98], [13.29, 5.73, 4.49], [10.21, 8.43, 1.01], [2.69, 9.74, 13.42]]}}, "density": {"method": "The volume that VASP's r²SCAN+rVV10 gave after the learned potential's quench.", "known_error": "It was about 4% under the measured density in 32 chalcogenide glasses and films.", "g_per_cm3": 5.25}, "thermal_conductivity": {"method": "Calculated by the harmonic theory of Allen and Feldman, in r²SCAN+rVV10 without spin, by our plane-wave PAW DFT code. That relaxed the cell's atoms again at its volume, to 0.003 eV/Å, and found its force constants by perturbation theory, at 300 eV and Γ. They were interpolated to 4×4×4 wavevectors. The long-ranged forces of the Born charges are left out in this cell, and the levels there are smeared by 0.05 eV. A mode's diffusivity sums its couplings to the others by the heat flux, and we gave that sum's delta function a Gaussian's standard deviation of 0.27 meV, which is four spacings of the lower half of the modes. The modes have Bose–Einstein statistics, and the structure is frozen at every temperature. Anharmonicity, the long free paths of sound waves, any electrons' heat and a film's interfaces are left out.", "known_error": "It usually reads low, and it failed its check on changes. For about 35 chalcogenide glasses and films at room temperature, it gave a median of about 0.75 of the measured value, and 0.6 to 1.15 for eight in ten. Most bulk selenides read about 0.7, as did Ge₂Sb₂Te₅, the best-measured film, while one laboratory's films and two Te-rich glasses mostly read high. It followed the changes among bulk Ge–Ga–Se glasses, but among like tellurides it did worse than assuming none. Other temperatures are unchecked, and many such glasses soften or crystallise below 600 K.", "at_300_k_w_per_m_k": 0.115, "along_x_y_and_z_at_300_k_w_per_m_k": [0.136, 0.0984, 0.111], "by_temperature_w_per_m_k": {"100 K": 0.109, "150 K": 0.113, "200 K": 0.114, "250 K": 0.115, "300 K": 0.115, "400 K": 0.116, "500 K": 0.116, "600 K": 0.116}, "notes_on_the_results": {"cautions": ["Its response to a field was very uneven, or off by over 10% by the program's estimate, so it was run again without the field."]}}, "run_times": ["r²SCAN+rVV10 relaxation, perturbation theory with a field and Allen–Feldman sums in our DFT code (100 atoms): 2,830 s on 16 vCPUs (AMD EPYC).", "r²SCAN+rVV10 relaxation, perturbation theory and Allen–Feldman sums in our DFT code (100 atoms): 3,387 s on 16 vCPUs (AMD EPYC)."]}